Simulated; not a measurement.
{"formula": "ZrTiIr", "space_group": "Pnma", "property": "Mössbauer parameters", "of": {"nucleus": "193Ir"}, "method": {"name": "r²SCAN", "program": "dft", "known_error": "These runs use's own PAW data, which differ from the ground state's."}, "notes": ["Spin–orbit coupling is left out, which can move the gradients at and beside Ir. In our tests it moved some heavy elements' by next to nothing, and Bi's in Bi₂Se₃ by over half."], "structure": {"cell": {"a": 6.536, "b": 4.317, "c": 7.812}, "sites": [["Zr", "4c", 0.0099, 0.25, 0.1814], ["Ti", "4c", 0.1473, 0.25, 0.5775], ["Ir", "4c", 0.2602, 0.25, 0.91]], "relaxed_in": "r²SCAN", "starting_structure": "a guess, made by putting other elements into another crystal's structure, and relaxing or resizing it with learned potentials"}, "values": {"sites": {"Ir": {"isomer_shift_mm_per_s": 2.59, "quadrupole_splitting_mm_per_s": 3.28, "Vzz_1e21_V_per_m2": 21.2, "asymmetry": 0.09, "Vzz_axis": "towards a neighbouring Ti"}}}, "ground_state": {"method": "r²SCAN", "program": "dft", "energy_above_hull_meV_per_atom": 24, "magnetic_order": "none"}, "notes_on_the_results": {"notes": ["The parameters are for atoms at rest. Velocities are for the γ ray of 73 keV. The splitting has the sign of eQVzz, for the ground level's tabulated quadrupole moment Q of +751 mb (Stone, IAEA, INDC(NDS)-0833, 2021).", "By Löwdin's projections in the DFT code, Ir's d orbitals hold 7.96 electrons, and dxy + dx²−y² − (dxz + dyz)/2 − dz² is −0.01, with z along the axis of Vzz. These counts move charge from anions to cations, so they compare only between sites with like neighbours, and to about 0.03 electron. A positive imbalance makes Vzz more positive, but uneven p orbitals, which aren't counted, often outweigh it.", "The isomer shift is against Ir metal, from the density at the nucleus by a straight line that is fitted to the measured shifts of 7 sites. So few sites make the known error itself unsure, and five of them are complex ions, which we calculated in salts of our own choice.", "The remaining notes are on the crystal's structure and ground state.", "The crystal lies 24 meV per atom above another structure of this formula, one from Alexandria in space group Imma."]}, "run_times": {"this_property": ["r²SCAN single point with electric field gradients (12 atoms, 840 k-points): 2.1 min on 4 vCPUs (Intel Xeon).", "r²SCAN single point with electric field gradients on a coarser k-mesh as a check (12 atoms, 420 k-points): 83 s on 4 vCPUs (Intel Xeon).", "r²SCAN single point (12 atoms, 420 k-points): 20 s on 16 vCPUs (Intel Xeon).", "Together these used 19 vCPU-minutes."]}}